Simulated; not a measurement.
{"formula": "YNi3P2", "space_group": "C2/m", "property": "plasma frequency and Fermi velocity", "method": {"name": "r²SCAN", "program": "The DFT code and BoltzTraP2 26.3.1", "known_error": "In our tests on 28 metals, its plasma frequencies missed the measured ones by 13% in the median and were mostly too high, most of all in the magnets Fe and FeSn, at 1.7 and 2.6 times the measured."}, "notes": ["BoltzTraP2 interpolated the bands from 2576 irreducible k-points. The sums over the Fermi surface are at 300 K, without spin–orbit coupling. The plasma frequency is Drude's, unscreened. All electrons are taken to have one mean free path λ, which isn't calculated. Correlations that make electrons heavier are left out."], "structure": {"cell": {"a": 14.054, "b": 3.72, "c": 6.803, "beta": 114.71}, "sites": [["Y", "4i", 0.1543, 0, 0.0684], ["Ni", "4i", 0.0427, 0, 0.3662], ["Ni", "4i", 0.3169, 0, 0.5655], ["Ni", "4i", 0.4028, 0, 0.3171], ["P", "4i", 0.1877, 0, 0.6744], ["P", "4i", 0.4808, 0, 0.8208]], "relaxed_in": "r²SCAN", "starting_structure": "a calculated one from the Alexandria database"}, "values": {"plasma_frequency_eV": 3.2, "rms_fermi_velocity_1e5_m_per_s": 2.77, "resistivity_times_mean_free_path_1e-16_ohm_m2": 15.0, "lowest_plasma_frequency_eV": 2.74, "highest_plasma_frequency_eV": 3.58, "resistivity_times_mean_free_path_along_best_axis_1e-16_ohm_m2": 13.1, "resistivity_times_mean_free_path_along_worst_axis_1e-16_ohm_m2": 19.0}, "ground_state": {"method": "r²SCAN", "program": "dft", "energy_above_hull_meV_per_atom": 57, "magnetic_order": "none"}, "notes_on_the_results": {"notes": ["The plasma frequency is 3.58 eV along b, 3.21 at 4° from c and 2.74 at 4° from the normal to the bc plane, with a root mean square of 3.20. On their own k-mesh, these sums have 0.69 states per eV and atom at the Fermi level.", "The resistivity times λ is 13.1 × 10⁻¹⁶ Ω m² along b, 14.1 at 2° from c and 19.0 at 2° from the normal to the bc plane, with a harmonic mean of 15.0.", "The remaining notes are on the crystal's structure and ground state.", "Another structure of this formula, one from Alexandria in space group C2/m too but with its atoms arranged differently, lies 48 meV per atom below the crystal."]}, "run_times": {"this_property": ["r²SCAN single point with band energies, 9 runs (12 atoms, 288 k-points): from 6 s (bands at 138 k-points) to 49 s (bands at 320 k-points) on 16 vCPUs, summing to 4.5 min.", "BoltzTraP2, band interpolation and Boltzmann transport, 4 runs (12 atoms, 7 bands): from 3 s (138 irreducible k-points) to 29 s (2,576 irreducible k-points) on 4 vCPUs (AMD EPYC), summing to 40 s.", "Together these used 74 vCPU-minutes."]}}